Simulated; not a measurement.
{"formula": "C22H24O4S2", "space_group": "P-1", "property": "relaxed structure and formation energy", "method": {"name": "r²SCAN+rVV10", "program": "dft", "known_error": "On molecular and organic crystals with hydrogen in our tests, none with a Hubbard U, it put 14 formation energies 0.1 eV per atom below their measured enthalpies, and made volumes 5% too small, on average. Its competing phases and elements may have used any of our builds. Put on one zero, their energies agreed within 0.13 meV per atom in nine of ten, but about one magnetic run in fifty ended in another state."}, "notes": ["A learned potential took the relaxation's first steps, and DFT finished it. No distortion of lower symmetry was looked for, except any that an order of spins or orbitals brings, so the crystal may be unstable against one.", "The hull is built from a list of measured and predicted phases of these elements, in the same method. Most of those were relaxed by a learned potential and then loosely by DFT, which in a few left the potential's cell as it was.", "The formation energy leaves out zero-point energy, which matters with so much hydrogen.", "The cohesive energy is relative to free atoms, and not to free molecules.", "An organic compound can lie far above the hull and still keep, since its bonds change only over high barriers.", "The groups are judged by their atoms' distances, and leave out bonds to metals.", "A label such as C1 counts that element's sites, in the structure's order.", "The formation energy is relative to graphite, H₂ molecules, O₂ molecules and orthorhombic S₈.", "Our list of phases has no other structure of this formula, so none was compared.", "In a crystal of molecules, the gap in r²SCAN+rVV10 was typically 35 to 45% narrower than by G₀W₀ in our tests."], "values": {"formation_energy_eV_per_atom": -0.177, "energy_above_hull_meV_per_atom": 168, "cohesive_energy_eV_per_atom": 4.85, "band_gap_eV": 2.42, "gap_is_direct": false, "least_direct_gap_eV": 2.53, "density_g_per_cm3": 1.39, "volume_Å3_per_atom": 9.58, "magnetic_order": "none", "covalent_groups_of_non_metals_per_formula_unit": {"C22H24O4S2": 1}, "dimensions_of_bonding": 0, "is_polar": false, "nearest_neighbours_Å": {"C–H": 1.08, "C–O": 1.22, "C–C": 1.35, "C–S": 1.8}, "neighbours": {"C1, C8 and C10": "3 C at 1.35 to 1.50 Å", "C2, C3, C5 and C9": "1 H at 1.08 Å and 2 C at 1.38 to 1.40 Å (C–C–C 120 to 121°)", "C4": "2 O at 1.22 and 1.34 Å (123° apart) and 1 C at 1.48 Å", "C6": "3 H at 1.09 Å and 1 S at 1.80 Å", "C7": "3 H at 1.09 Å and 1 O at 1.44 Å", "C11": "2 H at 1.09 Å (108° apart), 1 C at 1.50 Å and 1 S at 1.83 Å (C–C–S 112°)", "H1, H2, H3, H4, H5, H6, H7, H8, H9, H10, H11 and H12": "1 C at 1.08 to 1.09 Å", "O1": "2 C at 1.34 and 1.44 Å (115° apart)", "O2": "1 C at 1.22 Å", "S": "2 C at 1.80 and 1.83 Å (102° apart)"}, "lowest_mixture_of_other_formulas": [{"formula": "CH4", "space_group": "I-43m", "share_of_atoms": 0.385, "formation_energy_eV_per_atom": -0.258, "structure_is_from": "the Materials Project"}, {"formula": "C", "share_of_atoms": 0.346}, {"formula": "H2O", "space_group": "R-3", "share_of_atoms": 0.231, "formation_energy_eV_per_atom": -1.067, "structure_is_from": "the Materials Project"}, {"formula": "S", "share_of_atoms": 0.038}], "energy_above_that_mixture_meV_per_atom": 168}, "structure": {"cell": {"a": 7.557, "b": 7.944, "c": 9.429, "alpha": 87.23, "beta": 89.52, "gamma": 61.81}, "sites": [["C", "2i", 0.005, 0.1878, 0.1424], ["C", "2i", 0.0237, 0.8528, 0.7164], ["C", "2i", 0.122, 0.1115, 0.3856], ["C", "2i", 0.1618, 0.7628, 0.9598], ["C", "2i", 0.1835, 0.1887, 0.1042], ["C", "2i", 0.2159, 0.3529, 0.703], ["C", "2i", 0.2802, 0.6688, 0.194], ["C", "2i", 0.3009, 0.113, 0.3488], ["C", "2i", 0.3297, 0.1523, 0.2066], ["C", "2i", 0.4547, 0.0813, 0.4584], ["C", "2i", 0.4896, 0.2493, 0.4772], ["H", "2i", 0.0958, 0.0867, 0.4961], ["H", "2i", 0.0685, 0.4589, 0.737], ["H", "2i", 0.1636, 0.8512, 0.6881], ["H", "2i", 0.2099, 0.2214, 0.6833], ["H", "2i", 0.2072, 0.2187, -0.0055], ["H", "2i", 0.2202, 0.6464, 0.2942], ["H", "2i", 0.32, 0.7835, 0.2], ["H", "2i", 0.3274, 0.325, 0.7862], ["H", "2i", 0.4109, 0.538, 0.1639], ["H", "2i", 0.3828, 0.7846, 0.4532], ["H", "2i", 0.4671, 0.1546, 0.1757], ["H", "2i", 0.4846, 0.6945, 0.6245], ["O", "2i", 0.1201, 0.7231, 0.0915], ["O", "2i", 0.3216, 0.7557, 0.9283], ["S", "2i", 0.267, 0.4533, 0.5423]], "relaxed_in": "r²SCAN+rVV10", "before_relaxation": {"source": "a measured one from the Crystallography Open Database", "space_group": "P-1", "cell": {"a": 7.709, "b": 8.064, "c": 9.479, "alpha": 85.96, "beta": 88.7, "gamma": 63.24}, "sites": [["C", "2i", 0.0114, 0.1893, 0.1509], ["C", "2i", 0.0176, 0.8483, 0.7072], ["C", "2i", 0.1258, 0.1152, 0.3921], ["C", "2i", 0.1534, 0.7626, 0.9496], ["C", "2i", 0.1865, 0.1873, 0.11], ["C", "2i", 0.2265, 0.3448, 0.7044], ["C", "2i", 0.2688, 0.67, 0.1834], ["C", "2i", 0.3026, 0.1129, 0.3523], ["C", "2i", 0.331, 0.1495, 0.2099], ["C", "2i", 0.4544, 0.0807, 0.4608], ["C", "2i", 0.4873, 0.2482, 0.4805], ["H", "2i", 0.1039, 0.0914, 0.4888], ["H", "2i", 0.1112, 0.4384, 0.7488], ["H", "2i", 0.1362, 0.849, 0.6786], ["H", "2i", 0.2046, 0.2376, 0.686], ["H", "2i", 0.2076, 0.2118, 0.0133], ["H", "2i", 0.2258, 0.644, 0.2768], ["H", "2i", 0.3048, 0.7716, 0.1877], ["H", "2i", 0.3389, 0.3042, 0.7679], ["H", "2i", 0.3815, 0.5582, 0.1547], ["H", "2i", 0.4061, 0.7866, 0.4499], ["H", "2i", 0.4502, 0.1486, 0.1809], ["H", "2i", 0.4713, 0.7133, 0.6105], ["O", "2i", 0.1119, 0.7237, 0.081], ["O", "2i", 0.3073, 0.7571, 0.9159], ["S", "2i", 0.272, 0.4438, 0.541]]}}, "measured": ["Measured at 150 K: a = 7.709 Å, b = 8.064 Å, c = 9.479 Å, α = 85.96°, β = 88.70° and γ = 63.24° (Li and Song, CrystEngComm, 2011; COD 7210541). The relaxed volume is 5.1% smaller. In the measured cell, the relaxed fractional coordinates put every atom but H within 0.16 Å of its measured place, and every H within 0.32 Å. A measured place of H is often rough, above all where it was found with X-rays, which hardly see H and put it too near the atom that it is bonded to."], "notes_on_the_results": {"notes": ["Its volume ends 5% smaller than in the measured structure from which it began. The calculation leaves out thermal and zero-point expansion.", "The strongest bonds, judged by their lengths, form separate C₂₂H₂₄O₄S₂ groups, and the shortest contact between those is H–H at 2.23 Å. Between atoms other than H it is C–O at 3.28 Å.", "No moments survive from a start with parallel spins.", "The band gap is indirect, from the zone-boundary point k = (0, 0, 0.5) to the zone-boundary point k = (0.5, 0, −0.5). The least direct gap lies at a point near k = (−0.11, 0.17, 0.14). Here k is in the reciprocal axes of the conventional cell."]}, "run_times": {"relaxation_and_ground_state": ["The learned potential PET-MAD, first guess at the structure, which DFT may not use (52 atoms): 37 s on 4 vCPUs (AMD EPYC).", "r²SCAN+rVV10 single point (52 atoms, 3×3×3 k-mesh, spin-polarised): 14 s on 16 vCPUs (Intel Xeon).", "r²SCAN+rVV10 relaxation, 2 runs (52 atoms): 24 s (80 k-points, 2 steps) and 26 s (3×3×3 k-mesh, 18 steps) on 16 vCPUs (AMD EPYC).", "r²SCAN+rVV10 single point with band energies, 2 runs (52 atoms, 3×3×3 k-mesh): 12 s (bands at 59 k-points) and 19 s (bands at 90 k-points) on 16 vCPUs (AMD EPYC).", "Together these used 28 vCPU-minutes."]}}